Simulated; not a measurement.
{"material": "amorphous Zr₁O₁.₄₅N₀.₃₆ on GaN", "family": "amorphous insulators on GaN and silicon carbide", "design": {"channel": "GaN", "host": "Zr", "guest": "Zr", "share": 0.4, "nitrogen": 0.2}, "what": "one periodic stack of amorphous Zr₁O₁.₄₅N₀.₃₆ and GaN(0001), with two interfaces", "formula": "Ga120Zr38H18N136O61", "method": "Quenched from the melt with the learned potential PET-MAD, and partly relaxed in r²SCAN with the channel's inner planes held. The barriers use this stack's line-up, HSE06 edges for the channel, and dielectric-dependent PBE0 edges for the vibrating glass. The channel is two mirrored halves, whose backs are capped with hydrogen and face each other across a gap.", "check_against_measurements": {"summary": "Barriers for holes were compared with 18 photoemission values from three groups, mostly of simple oxides on GaN. A change of insulator within one group's values was 0.63 eV off, against 1.03 eV for predicting no change, but among the metal oxides alone it was hardly better than predicting no change. Barriers for electrons failed the same check (1.6 eV off, no better than no change), and oxynitrides, the interface's own dipole and the other properties are unchecked.", "properties": {"barrier for holes": {"bar": "missed, with an error in a change of 0.63 eV, where 0.5 was allowed and predicting no change gives 1.03", "least_change_taken_as_resolved": "0.65 eV"}}, "failed": {"barrier for electrons": "an error in a change of 1.63 eV, against a bar of 0.50 and 1.60 for predicting no change"}}, "known_limit": "Against 12 measured cases on GaN and SiC, ten of this method's conduction edges were within about 0.8 eV, as often high as low. MgO's was about 3 eV too low, and that of an oxide of Al and Ti 1.5 eV too high. So a change in the barrier for electrons between insulators was no better than predicting none.", "caveats": ["By our own rule, a cell is partly crystallised if its cations' strongest Bragg peak is over half a perfect crystal's. Glassy ones have 0.15 to 0.4 of it, and some lie between.", "The hybrid's gaps of these glasses can miss those of real films by about 2 eV either way. Silica's is 9.9 eV against a measured 8.9 (Afanas'ev and Stesmans, 2000), and MgO's barriers on GaN are 2.3 eV for holes and 0.1 for electrons, against a measured 1.2 and 2.8 (Supardan and colleagues, 2019)."], "against_photoemission": "This very pair wasn't compared. In the check's ZrO₂ on GaN, the insulator's conduction edge over the channel's valence edge is 0.32 eV below one group's measured value, and the barrier for holes is 0.75 eV above one group's measured value. Nitrogen moves the valence edge, and this design may miss by another amount.", "quench_ps": 13.8, "partly_crystallised": false, "strongest_bragg_peak_of_the_cations": 0.282, "barriers_ev": {"electrons": 0.826, "holes": 0.159}, "r2scan_gap_at_one_k_point_ev": 2.18, "largest_force_left_ev_angstrom": 0.056, "structure_from_learned_potential": {"lattice_angstrom": [[9.567, 5.524, 0.0], [-9.567, 5.524, 0.0], [0.0, 0.0, 44.832]], "sites_fractional": [["Ga", 1.0, 0.5006, 0.6249], ["Ga", 0.1626, 0.8334, 0.6251], ["Ga", 0.9957, 0.0051, 0.6261], ["Ga", 0.1686, 0.3346, 0.6247], ["Ga", 0.3325, 0.669, 0.6261], ["Ga", 0.3301, 0.1636, 0.6254], ["Ga", 0.4988, 0.4999, 0.6245], ["Ga", 0.6621, 0.8267, 0.6284], ["Ga", 0.5034, 0.9961, 0.6243], ["Ga", 0.6589, 0.3303, 0.6241], ["Ga", 0.8325, 0.6638, 0.6256], ["Ga", 0.832, 0.1718, 0.627], ["N", 0.1654, 0.6672, 0.6113], ["N", 0.3343, 0.9976, 0.6117], ["N", 0.1643, 0.1657, 0.6109], ["N", 0.3329, 0.5034, 0.6117], ["N", 0.5005, 0.8293, 0.6113], ["N", 0.4934, 0.3318, 0.6103], ["N", 0.6667, 0.6662, 0.6116], ["N", 0.8261, 0.9994, 0.6137], ["N", 0.6662, 0.1656, 0.6107], ["N", 0.8317, 0.497, 0.6112], ["N", 0.9954, 0.8363, 0.6119], ["N", 0.0014, 0.3347, 0.6115], ["Ga", 0.1668, 0.6667, 0.5678], ["Ga", 0.3337, 0.9998, 0.5679], ["Ga", 0.1664, 0.1663, 0.5676], ["Ga", 0.3333, 0.5007, 0.5679], ["Ga", 0.5005, 0.8325, 0.5679], ["Ga", 0.499, 0.3331, 0.5673], ["Ga", 0.6669, 0.6671, 0.5681], ["Ga", 0.8318, 0.9997, 0.5689], ["Ga", 0.6671, 0.1665, 0.5676], ["Ga", 0.8333, 0.4998, 0.5677], ["Ga", 0.9992, 0.8339, 0.5681], ["Ga", 0.0, 0.3333, 0.5679], ["N", 0.0, 0.5, 0.5536], ["N", 0.1667, 0.8333, 0.5536], ["N", 0.0, 0.0, 0.5536], ["N", 0.1667, 0.3333, 0.5536], ["N", 0.3333, 0.6667, 0.5536], ["N", 0.3333, 0.1667, 0.5536], ["N", 0.5, 0.5, 0.5536], ["N", 0.6667, 0.8333, 0.5536], ["N", 0.5, 0.0, 0.5536], ["N", 0.6667, 0.3333, 0.5536], ["N", 0.8333, 0.6667, 0.5536], ["N", 0.8333, 0.1667, 0.5536], ["Ga", 0.0, 0.5, 0.51], ["Ga", 0.1667, 0.8333, 0.51], ["Ga", 0.0, 0.0, 0.51], ["Ga", 0.1667, 0.3333, 0.51], ["Ga", 0.3333, 0.6667, 0.51], ["Ga", 0.3333, 0.1667, 0.51], ["Ga", 0.5, 0.5, 0.51], ["Ga", 0.6667, 0.8333, 0.51], ["Ga", 0.5, 0.0, 0.51], ["Ga", 0.6667, 0.3333, 0.51], ["Ga", 0.8333, 0.6667, 0.51], ["Ga", 0.8333, 0.1667, 0.51], ["N", 0.1667, 0.6667, 0.4957], ["N", 0.3333, 1.0, 0.4957], ["N", 0.1667, 0.1667, 0.4957], ["N", 0.3333, 0.5, 0.4957], ["N", 0.5, 0.8333, 0.4957], ["N", 0.5, 0.3333, 0.4957], ["N", 0.6667, 0.6667, 0.4957], ["N", 0.8333, 1.0, 0.4957], ["N", 0.6667, 0.1667, 0.4957], ["N", 0.8333, 0.5, 0.4957], ["N", 0.0, 0.8333, 0.4957], ["N", 1.0, 0.3333, 0.4957], ["Ga", 0.1667, 0.6667, 0.452], ["Ga", 0.3333, 1.0, 0.452], ["Ga", 0.1667, 0.1667, 0.452], ["Ga", 0.3333, 0.5, 0.452], ["Ga", 0.5, 0.8333, 0.452], ["Ga", 0.5, 0.3333, 0.452], ["Ga", 0.6667, 0.6667, 0.452], ["Ga", 0.8333, 1.0, 0.452], ["Ga", 0.6667, 0.1667, 0.452], ["Ga", 0.8333, 0.5, 0.452], ["Ga", 0.0, 0.8333, 0.452], ["Ga", 1.0, 0.3333, 0.452], ["N", 0.0, 0.5, 0.4378], ["N", 0.1667, 0.8333, 0.4378], ["N", 0.0, 0.0, 0.4378], ["N", 0.1667, 0.3333, 0.4378], ["N", 0.3333, 0.6667, 0.4378], ["N", 0.3333, 0.1667, 0.4378], ["N", 0.5, 0.5, 0.4378], ["N", 0.6667, 0.8333, 0.4378], ["N", 0.5, 0.0, 0.4378], ["N", 0.6667, 0.3333, 0.4378], ["N", 0.8333, 0.6667, 0.4378], ["N", 0.8333, 0.1667, 0.4378], ["Ga", 0.0, 0.5, 0.3941], ["Ga", 0.1667, 0.8333, 0.3941], ["Ga", 0.0, 0.0, 0.3941], ["Ga", 0.1667, 0.3333, 0.3941], ["Ga", 0.3333, 0.6667, 0.3941], ["Ga", 0.3333, 0.1667, 0.3941], ["Ga", 0.5, 0.5, 0.3941], ["Ga", 0.6667, 0.8333, 0.3941], ["Ga", 0.5, 0.0, 0.3941], ["Ga", 0.6667, 0.3333, 0.3941], ["Ga", 0.8333, 0.6667, 0.3941], ["Ga", 0.8333, 0.1667, 0.3941], ["N", 0.1667, 0.6667, 0.3798], ["N", 0.3333, 1.0, 0.3798], ["N", 0.1667, 0.1667, 0.3798], ["N", 0.3333, 0.5, 0.3798], ["N", 0.5, 0.8333, 0.3798], ["N", 0.5, 0.3333, 0.3798], ["N", 0.6667, 0.6667, 0.3798], ["N", 0.8333, 1.0, 0.3798], ["N", 0.6667, 0.1667, 0.3798], ["N", 0.8333, 0.5, 0.3798], ["N", 0.0, 0.8333, 0.3798], ["N", 1.0, 0.3333, 0.3798], ["H", 0.3333, 1.0, 0.3571], ["H", 0.1667, 0.1667, 0.3571], ["H", 0.3333, 0.5, 0.3571], ["H", 0.5, 0.8333, 0.3571], ["H", 0.6667, 0.6667, 0.3571], ["H", 0.6667, 0.1667, 0.3571], ["H", 0.8333, 0.5, 0.3571], ["H", 0.0, 0.8333, 0.3571], ["H", 1.0, 0.3333, 0.3571], ["Ga", 0.0058, 0.505, 0.0013], ["Ga", 0.1744, 0.8357, 0.0022], ["Ga", 0.002, 0.9999, 0.0014], ["Ga", 0.1753, 0.3301, 0.9989], ["Ga", 0.3342, 0.6638, 0.9994], ["Ga", 0.3346, 0.1638, 0.9994], ["Ga", 0.5019, 0.5, 0.9995], ["Ga", 0.6701, 0.8327, 0.0003], ["Ga", 0.5042, 0.0021, 0.0002], ["Ga", 0.6699, 0.3351, 0.9989], ["Ga", 0.8391, 0.6741, 0.9994], ["Ga", 0.8375, 0.1682, 0.0012], ["N", 0.1722, 0.6666, 0.0155], ["N", 0.341, 0.0028, 0.0149], ["N", 0.1693, 0.165, 0.015], ["N", 0.3365, 0.499, 0.014], ["N", 0.5025, 0.8337, 0.0135], ["N", 0.5024, 0.3328, 0.0132], ["N", 0.6681, 0.6662, 0.0141], ["N", 0.834, 0.0003, 0.0146], ["N", 0.6702, 0.1696, 0.0138], ["N", 0.8356, 0.5023, 0.0134], ["N", 0.0052, 0.8356, 0.0152], ["N", 0.0071, 0.3352, 0.0135], ["Ga", 0.1678, 0.6665, 0.0585], ["Ga", 0.3346, 0.0008, 0.0582], ["Ga", 0.1672, 0.1668, 0.058], ["Ga", 0.3337, 0.4998, 0.0576], ["Ga", 0.5001, 0.8332, 0.0575], ["Ga", 0.5002, 0.3332, 0.0573], ["Ga", 0.6667, 0.6663, 0.0578], ["Ga", 0.8333, 0.9998, 0.0582], ["Ga", 0.6669, 0.1673, 0.0578], ["Ga", 0.8334, 0.5003, 0.0575], ["Ga", 0.0004, 0.8334, 0.0583], ["Ga", 0.0018, 0.3339, 0.0576], ["N", 0.0, 0.5, 0.0722], ["N", 0.1667, 0.8333, 0.0722], ["N", 0.0, 0.0, 0.0722], ["N", 0.1667, 0.3333, 0.0722], ["N", 0.3333, 0.6667, 0.0722], ["N", 0.3333, 0.1667, 0.0722], ["N", 0.5, 0.5, 0.0722], ["N", 0.6667, 0.8333, 0.0722], ["N", 0.5, 0.0, 0.0722], ["N", 0.6667, 0.3333, 0.0722], ["N", 0.8333, 0.6667, 0.0722], ["N", 0.8333, 0.1667, 0.0722], ["Ga", 0.0, 0.5, 0.1159], ["Ga", 0.1667, 0.8333, 0.1159], ["Ga", 0.0, 0.0, 0.1159], ["Ga", 0.1667, 0.3333, 0.1159], ["Ga", 0.3333, 0.6667, 0.1159], ["Ga", 0.3333, 0.1667, 0.1159], ["Ga", 0.5, 0.5, 0.1159], ["Ga", 0.6667, 0.8333, 0.1159], ["Ga", 0.5, 0.0, 0.1159], ["Ga", 0.6667, 0.3333, 0.1159], ["Ga", 0.8333, 0.6667, 0.1159], ["Ga", 0.8333, 0.1667, 0.1159], ["N", 0.1667, 0.6667, 0.1301], ["N", 0.3333, 1.0, 0.1301], ["N", 0.1667, 0.1667, 0.1301], ["N", 0.3333, 0.5, 0.1301], ["N", 0.5, 0.8333, 0.1301], ["N", 0.5, 0.3333, 0.1301], ["N", 0.6667, 0.6667, 0.1301], ["N", 0.8333, 1.0, 0.1301], ["N", 0.6667, 0.1667, 0.1301], ["N", 0.8333, 0.5, 0.1301], ["N", 0.0, 0.8333, 0.1301], ["N", 1.0, 0.3333, 0.1301], ["Ga", 0.1667, 0.6667, 0.1738], ["Ga", 0.3333, 1.0, 0.1738], ["Ga", 0.1667, 0.1667, 0.1738], ["Ga", 0.3333, 0.5, 0.1738], ["Ga", 0.5, 0.8333, 0.1738], ["Ga", 0.5, 0.3333, 0.1738], ["Ga", 0.6667, 0.6667, 0.1738], ["Ga", 0.8333, 1.0, 0.1738], ["Ga", 0.6667, 0.1667, 0.1738], ["Ga", 0.8333, 0.5, 0.1738], ["Ga", 0.0, 0.8333, 0.1738], ["Ga", 1.0, 0.3333, 0.1738], ["N", 0.0, 0.5, 0.1881], ["N", 0.1667, 0.8333, 0.1881], ["N", 0.0, 0.0, 0.1881], ["N", 0.1667, 0.3333, 0.1881], ["N", 0.3333, 0.6667, 0.1881], ["N", 0.3333, 0.1667, 0.1881], ["N", 0.5, 0.5, 0.1881], ["N", 0.6667, 0.8333, 0.1881], ["N", 0.5, 0.0, 0.1881], ["N", 0.6667, 0.3333, 0.1881], ["N", 0.8333, 0.6667, 0.1881], ["N", 0.8333, 0.1667, 0.1881], ["Ga", 0.0, 0.5, 0.2317], ["Ga", 0.1667, 0.8333, 0.2317], ["Ga", 0.0, 0.0, 0.2317], ["Ga", 0.1667, 0.3333, 0.2317], ["Ga", 0.3333, 0.6667, 0.2317], ["Ga", 0.3333, 0.1667, 0.2317], ["Ga", 0.5, 0.5, 0.2317], ["Ga", 0.6667, 0.8333, 0.2317], ["Ga", 0.5, 0.0, 0.2317], ["Ga", 0.6667, 0.3333, 0.2317], ["Ga", 0.8333, 0.6667, 0.2317], ["Ga", 0.8333, 0.1667, 0.2317], ["N", 0.1667, 0.6667, 0.246], ["N", 0.3333, 1.0, 0.246], ["N", 0.1667, 0.1667, 0.246], ["N", 0.3333, 0.5, 0.246], ["N", 0.5, 0.8333, 0.246], ["N", 0.5, 0.3333, 0.246], ["N", 0.6667, 0.6667, 0.246], ["N", 0.8333, 1.0, 0.246], ["N", 0.6667, 0.1667, 0.246], ["N", 0.8333, 0.5, 0.246], ["N", 0.0, 0.8333, 0.246], ["N", 1.0, 0.3333, 0.246], ["H", 0.3333, 1.0, 0.2688], ["H", 0.1667, 0.1667, 0.2688], ["H", 0.3333, 0.5, 0.2688], ["H", 0.5, 0.8333, 0.2688], ["H", 0.6667, 0.6667, 0.2688], ["H", 0.6667, 0.1667, 0.2688], ["H", 0.8333, 0.5, 0.2688], ["H", 0.0, 0.8333, 0.2688], ["H", 1.0, 0.3333, 0.2688], ["O", 0.5357, 0.5909, 0.7823], ["Zr", 0.1446, 0.8474, 0.8727], ["Zr", 0.1627, 0.6853, 0.6895], ["O", 0.3036, 0.2469, 0.9015], ["Zr", 0.2049, 0.1504, 0.757], ["O", 0.9876, 0.1121, 0.9074], ["O", 0.6702, 0.3344, 0.9556], ["O", 0.6329, 0.7859, 0.6699], ["O", 0.0853, 0.6733, 0.734], ["O", 0.3076, 0.1354, 0.9594], ["N", 0.8465, 0.6955, 0.9575], ["O", 0.8904, 0.0684, 0.7246], ["O", 0.3283, 0.6937, 0.6679], ["O", 0.3235, 0.0406, 0.8659], ["N", 0.1337, 0.8211, 0.667], ["Zr", 0.4727, 0.2513, 0.8711], ["O", 0.8123, 0.6349, 0.6662], ["N", 0.6547, 0.2203, 0.718], ["Zr", 0.0277, 0.7149, 0.9365], ["O", 0.8855, 0.7395, 0.7761], ["O", 0.4109, 0.6464, 0.7224], ["N", 0.0616, 0.8935, 0.9103], ["N", 0.5455, 0.0103, 0.8258], ["Zr", 0.3474, 0.4217, 0.9252], ["Zr", 0.1306, 0.9811, 0.6878], ["N", 0.2021, 0.2905, 0.7244], ["N", 0.4815, 0.2236, 0.8248], ["Zr", 0.896, 0.4867, 0.8738], ["Zr", 0.5917, 0.6265, 0.8701], ["Zr", 0.1599, 0.0922, 0.9308], ["O", 0.3772, 0.1651, 0.7244], ["O", 0.7262, 0.3626, 0.8507], ["Zr", 0.9109, 0.7716, 0.8226], ["O", 0.1652, 0.4222, 0.9035], ["O", 0.123, 0.8959, 0.8282], ["Zr", 0.4994, 0.83, 0.9366], ["O", 0.3583, 0.6651, 0.9583], ["Zr", 0.264, 0.6244, 0.8796], ["O", 0.4391, 0.4242, 0.8462], ["Zr", 0.7733, 0.1526, 0.742], ["O", 0.5062, 0.4902, 0.9572], ["Zr", 0.3799, 0.5, 0.7542], ["O", 0.2307, 0.4923, 0.7844], ["O", 0.9863, 0.0029, 0.9601], ["Zr", 0.4885, 0.1229, 0.6873], ["Zr", 0.898, 0.078, 0.8132], ["O", 0.0251, 0.5168, 0.9594], ["Zr", 0.3479, 0.326, 0.6914], ["O", 0.7361, 0.7578, 0.7233], ["Zr", 0.3485, 0.0081, 0.8192], ["O", 0.1853, 0.8221, 0.9623], ["O", 0.0069, 0.5134, 0.6678], ["Zr", 0.678, 0.2318, 0.8136], ["O", 0.6938, 0.985, 0.9116], ["O", 0.4929, 0.4943, 0.6663], ["O", 0.4281, 0.6039, 0.8998], ["O", 0.533, 0.0087, 0.9574], ["Zr", 0.6861, 0.1813, 0.931], ["O", 0.2703, 0.0269, 0.7791], ["O", 0.1229, 0.674, 0.8988], ["O", 0.7778, 0.5031, 0.7211], ["Zr", 0.0173, 0.2272, 0.6956], ["Zr", 0.9946, 0.2462, 0.8742], ["O", 0.0029, 0.0378, 0.6685], ["Zr", 0.6677, 0.6059, 0.6943], ["O", 0.5934, 0.7992, 0.8565], ["O", 0.3043, 0.5661, 0.8393], ["O", 0.5247, 0.9829, 0.6662], ["O", 0.1852, 0.3332, 0.6662], ["Zr", 0.2367, 0.8735, 0.7493], ["N", 0.7973, 0.1668, 0.7874], ["Zr", 0.2104, 0.6452, 0.8084], ["O", 0.8614, 0.2208, 0.6674], ["Zr", 0.8379, 0.9048, 0.9271], ["O", 0.702, 0.6146, 0.8338], ["N", 0.3183, 0.1471, 0.6682], ["N", 0.6314, 0.3009, 0.6653], ["O", 0.4179, 0.8349, 0.8962], ["Zr", 0.6921, 0.5281, 0.935], ["Zr", 0.8731, 0.9, 0.75], ["O", 0.3407, 0.8838, 0.712], ["O", 0.853, 0.5326, 0.9138], ["O", 0.8455, 0.194, 0.9596], ["Zr", 0.0273, 0.3551, 0.9408], ["O", 0.0167, 0.5959, 0.7962], ["Zr", 0.5687, 0.296, 0.7465], ["O", 0.674, 0.8376, 0.9581], ["Zr", 0.8101, 0.3772, 0.6891], ["O", 0.2532, 0.7641, 0.8469], ["N", 0.086, 0.9435, 0.7324], ["O", 0.949, 0.6795, 0.8579], ["Zr", 0.8942, 0.5746, 0.7614], ["O", 0.6052, 0.948, 0.7356], ["O", 0.8063, 0.1258, 0.8529], ["O", 0.8768, 0.9133, 0.837], ["Zr", 0.5629, 0.4503, 0.8072], ["O", 0.7409, 0.9042, 0.7831], ["N", 0.3386, 0.8192, 0.7837], ["Zr", 0.5965, 0.9696, 0.8687], ["O", 0.935, 0.3292, 0.7207], ["O", 0.5099, 0.4432, 0.7238], ["Zr", 0.5654, 0.9355, 0.7835], ["O", 0.5782, 0.1589, 0.8934], ["O", 0.5643, 0.4452, 0.8971], ["Zr", 0.508, 0.8187, 0.698], ["O", 0.021, 0.0711, 0.7791], ["N", 0.7065, 0.4129, 0.7823], ["O", 0.876, 0.3045, 0.9055], ["N", 0.1851, 0.3213, 0.9561], ["O", 0.5517, 0.1214, 0.7717], ["N", 0.3532, 0.3224, 0.7828], ["Zr", 0.2619, 0.3803, 0.8194], ["O", 0.0451, 0.4557, 0.8578], ["O", 0.7277, 0.7188, 0.9046], ["N", 0.0836, 0.2276, 0.8355]]}, "structure_after_r2scan": {"lattice_angstrom": [[9.567, 5.524, 0.0], [-9.567, 5.524, 0.0], [0.0, 0.0, 44.832]], "sites_fractional": [["Ga", 0.9983, 0.4989, 0.6253], ["Ga", 0.1605, 0.8316, 0.6252], ["Ga", 0.9943, 0.0041, 0.626], ["Ga", 0.1672, 0.3329, 0.6251], ["Ga", 0.33, 0.6676, 0.6264], ["Ga", 0.3286, 0.1621, 0.6263], ["Ga", 0.4969, 0.4988, 0.6244], ["Ga", 0.6606, 0.8253, 0.6283], ["Ga", 0.5015, 0.9953, 0.6248], ["Ga", 0.657, 0.3283, 0.6251], ["Ga", 0.8314, 0.663, 0.6258], ["Ga", 0.8313, 0.1709, 0.6271], ["N", 0.1635, 0.6657, 0.6113], ["N", 0.333, 0.9967, 0.6118], ["N", 0.1637, 0.1648, 0.611], ["N", 0.3311, 0.5024, 0.6117], ["N", 0.4988, 0.8283, 0.6116], ["N", 0.4922, 0.3303, 0.6107], ["N", 0.6653, 0.6651, 0.6115], ["N", 0.8246, 0.9983, 0.6136], ["N", 0.6649, 0.1643, 0.611], ["N", 0.83, 0.4955, 0.6115], ["N", 0.9939, 0.8353, 0.6117], ["N", 0.0006, 0.3336, 0.6115], ["Ga", 0.1665, 0.6665, 0.5679], ["Ga", 0.3336, 0.9999, 0.5682], ["Ga", 0.1666, 0.1663, 0.5679], ["Ga", 0.3329, 0.5006, 0.568], ["Ga", 0.5002, 0.8324, 0.5681], ["Ga", 0.4988, 0.3327, 0.5677], ["Ga", 0.6668, 0.6671, 0.5681], ["Ga", 0.8316, 0.9996, 0.5689], ["Ga", 0.6669, 0.1664, 0.5679], ["Ga", 0.8329, 0.4994, 0.568], ["Ga", 0.9989, 0.8338, 0.5681], ["Ga", 0.0001, 0.3334, 0.5681], ["N", 0.0, 0.5, 0.5536], ["N", 0.1667, 0.8333, 0.5536], ["N", 0.0, 0.0, 0.5536], ["N", 0.1667, 0.3333, 0.5536], ["N", 0.3333, 0.6667, 0.5536], ["N", 0.3333, 0.1667, 0.5536], ["N", 0.5, 0.5, 0.5536], ["N", 0.6667, 0.8333, 0.5536], ["N", 0.5, 0.0, 0.5536], ["N", 0.6667, 0.3333, 0.5536], ["N", 0.8333, 0.6667, 0.5536], ["N", 0.8333, 0.1667, 0.5536], ["Ga", 0.0, 0.5, 0.51], ["Ga", 0.1667, 0.8333, 0.51], ["Ga", 0.0, 0.0, 0.51], ["Ga", 0.1667, 0.3333, 0.51], ["Ga", 0.3333, 0.6667, 0.51], ["Ga", 0.3333, 0.1667, 0.51], ["Ga", 0.5, 0.5, 0.51], ["Ga", 0.6667, 0.8333, 0.51], ["Ga", 0.5, 0.0, 0.51], ["Ga", 0.6667, 0.3333, 0.51], ["Ga", 0.8333, 0.6667, 0.51], ["Ga", 0.8333, 0.1667, 0.51], ["N", 0.1667, 0.6667, 0.4957], ["N", 0.3333, 1.0, 0.4957], ["N", 0.1667, 0.1667, 0.4957], ["N", 0.3333, 0.5, 0.4957], ["N", 0.5, 0.8333, 0.4957], ["N", 0.5, 0.3333, 0.4957], ["N", 0.6667, 0.6667, 0.4957], ["N", 0.8333, 1.0, 0.4957], ["N", 0.6667, 0.1667, 0.4957], ["N", 0.8333, 0.5, 0.4957], ["N", 0.0, 0.8333, 0.4957], ["N", 1.0, 0.3333, 0.4957], ["Ga", 0.1667, 0.6667, 0.452], ["Ga", 0.3333, 1.0, 0.452], ["Ga", 0.1667, 0.1667, 0.452], ["Ga", 0.3333, 0.5, 0.452], ["Ga", 0.5, 0.8333, 0.452], ["Ga", 0.5, 0.3333, 0.452], ["Ga", 0.6667, 0.6667, 0.452], ["Ga", 0.8333, 1.0, 0.452], ["Ga", 0.6667, 0.1667, 0.452], ["Ga", 0.8333, 0.5, 0.452], ["Ga", 0.0, 0.8333, 0.452], ["Ga", 1.0, 0.3333, 0.452], ["N", 0.0, 0.5, 0.4378], ["N", 0.1667, 0.8333, 0.4378], ["N", 0.0, 0.0, 0.4378], ["N", 0.1667, 0.3333, 0.4378], ["N", 0.3333, 0.6667, 0.4378], ["N", 0.3333, 0.1667, 0.4378], ["N", 0.5, 0.5, 0.4378], ["N", 0.6667, 0.8333, 0.4378], ["N", 0.5, 0.0, 0.4378], ["N", 0.6667, 0.3333, 0.4378], ["N", 0.8333, 0.6667, 0.4378], ["N", 0.8333, 0.1667, 0.4378], ["Ga", 0.0, 0.5, 0.3941], ["Ga", 0.1667, 0.8333, 0.3941], ["Ga", 0.0, 0.0, 0.3941], ["Ga", 0.1667, 0.3333, 0.3941], ["Ga", 0.3333, 0.6667, 0.3941], ["Ga", 0.3333, 0.1667, 0.3941], ["Ga", 0.5, 0.5, 0.3941], ["Ga", 0.6667, 0.8333, 0.3941], ["Ga", 0.5, 0.0, 0.3941], ["Ga", 0.6667, 0.3333, 0.3941], ["Ga", 0.8333, 0.6667, 0.3941], ["Ga", 0.8333, 0.1667, 0.3941], ["N", 0.1667, 0.6667, 0.3798], ["N", 0.3333, 1.0, 0.3798], ["N", 0.1667, 0.1667, 0.3798], ["N", 0.3333, 0.5, 0.3798], ["N", 0.5, 0.8333, 0.3798], ["N", 0.5, 0.3333, 0.3798], ["N", 0.6667, 0.6667, 0.3798], ["N", 0.8333, 1.0, 0.3798], ["N", 0.6667, 0.1667, 0.3798], ["N", 0.8333, 0.5, 0.3798], ["N", 0.0, 0.8333, 0.3798], ["N", 1.0, 0.3333, 0.3798], ["H", 0.3333, 1.0, 0.3571], ["H", 0.1667, 0.1667, 0.3571], ["H", 0.3333, 0.5, 0.3571], ["H", 0.5, 0.8333, 0.3571], ["H", 0.6667, 0.6667, 0.3571], ["H", 0.6667, 0.1667, 0.3571], ["H", 0.8333, 0.5, 0.3571], ["H", 0.0, 0.8333, 0.3571], ["H", 1.0, 0.3333, 0.3571], ["Ga", 0.0056, 0.5065, 0.0014], ["Ga", 0.1733, 0.8371, 0.0023], ["Ga", 0.0018, 0.0014, 0.0012], ["Ga", 0.1753, 0.3318, 0.9985], ["Ga", 0.3345, 0.6665, 0.9998], ["Ga", 0.3341, 0.1648, 0.9992], ["Ga", 0.5011, 0.5011, 0.9996], ["Ga", 0.6698, 0.8341, 0.9999], ["Ga", 0.5042, 0.0028, 0.9996], ["Ga", 0.6692, 0.3357, 0.9987], ["Ga", 0.8384, 0.6751, 0.9995], ["Ga", 0.8376, 0.17, 0.0009], ["N", 0.172, 0.6686, 0.0156], ["N", 0.3413, 0.0039, 0.0147], ["N", 0.1693, 0.1663, 0.0149], ["N", 0.3364, 0.5009, 0.0141], ["N", 0.5033, 0.8357, 0.0137], ["N", 0.502, 0.3338, 0.0132], ["N", 0.6676, 0.6676, 0.0142], ["N", 0.8341, 0.0019, 0.0144], ["N", 0.67, 0.1705, 0.0137], ["N", 0.8351, 0.5029, 0.0136], ["N", 0.0046, 0.8372, 0.0154], ["N", 0.007, 0.3369, 0.0136], ["Ga", 0.1677, 0.6668, 0.0584], ["Ga", 0.3348, 0.0011, 0.058], ["Ga", 0.1672, 0.1669, 0.0579], ["Ga", 0.3335, 0.4999, 0.0575], ["Ga", 0.5003, 0.8337, 0.0575], ["Ga", 0.5001, 0.3332, 0.0572], ["Ga", 0.6666, 0.6666, 0.0577], ["Ga", 0.8332, 1.0, 0.058], ["Ga", 0.6667, 0.1673, 0.0576], ["Ga", 0.8331, 0.5003, 0.0574], ["Ga", 0.0002, 0.8336, 0.0583], ["Ga", 0.0018, 0.334, 0.0575], ["N", 0.0, 0.5, 0.0722], ["N", 0.1667, 0.8333, 0.0722], ["N", 0.0, 0.0, 0.0722], ["N", 0.1667, 0.3333, 0.0722], ["N", 0.3333, 0.6667, 0.0722], ["N", 0.3333, 0.1667, 0.0722], ["N", 0.5, 0.5, 0.0722], ["N", 0.6667, 0.8333, 0.0722], ["N", 0.5, 0.0, 0.0722], ["N", 0.6667, 0.3333, 0.0722], ["N", 0.8333, 0.6667, 0.0722], ["N", 0.8333, 0.1667, 0.0722], ["Ga", 0.0, 0.5, 0.1159], ["Ga", 0.1667, 0.8333, 0.1159], ["Ga", 0.0, 0.0, 0.1159], ["Ga", 0.1667, 0.3333, 0.1159], ["Ga", 0.3333, 0.6667, 0.1159], ["Ga", 0.3333, 0.1667, 0.1159], ["Ga", 0.5, 0.5, 0.1159], ["Ga", 0.6667, 0.8333, 0.1159], ["Ga", 0.5, 0.0, 0.1159], ["Ga", 0.6667, 0.3333, 0.1159], ["Ga", 0.8333, 0.6667, 0.1159], ["Ga", 0.8333, 0.1667, 0.1159], ["N", 0.1667, 0.6667, 0.1301], ["N", 0.3333, 1.0, 0.1301], ["N", 0.1667, 0.1667, 0.1301], ["N", 0.3333, 0.5, 0.1301], ["N", 0.5, 0.8333, 0.1301], ["N", 0.5, 0.3333, 0.1301], ["N", 0.6667, 0.6667, 0.1301], ["N", 0.8333, 1.0, 0.1301], ["N", 0.6667, 0.1667, 0.1301], ["N", 0.8333, 0.5, 0.1301], ["N", 0.0, 0.8333, 0.1301], ["N", 1.0, 0.3333, 0.1301], ["Ga", 0.1667, 0.6667, 0.1738], ["Ga", 0.3333, 1.0, 0.1738], ["Ga", 0.1667, 0.1667, 0.1738], ["Ga", 0.3333, 0.5, 0.1738], ["Ga", 0.5, 0.8333, 0.1738], ["Ga", 0.5, 0.3333, 0.1738], ["Ga", 0.6667, 0.6667, 0.1738], ["Ga", 0.8333, 1.0, 0.1738], ["Ga", 0.6667, 0.1667, 0.1738], ["Ga", 0.8333, 0.5, 0.1738], ["Ga", 0.0, 0.8333, 0.1738], ["Ga", 1.0, 0.3333, 0.1738], ["N", 0.0, 0.5, 0.1881], ["N", 0.1667, 0.8333, 0.1881], ["N", 0.0, 0.0, 0.1881], ["N", 0.1667, 0.3333, 0.1881], ["N", 0.3333, 0.6667, 0.1881], ["N", 0.3333, 0.1667, 0.1881], ["N", 0.5, 0.5, 0.1881], ["N", 0.6667, 0.8333, 0.1881], ["N", 0.5, 0.0, 0.1881], ["N", 0.6667, 0.3333, 0.1881], ["N", 0.8333, 0.6667, 0.1881], ["N", 0.8333, 0.1667, 0.1881], ["Ga", 0.0, 0.5, 0.2317], ["Ga", 0.1667, 0.8333, 0.2317], ["Ga", 0.0, 0.0, 0.2317], ["Ga", 0.1667, 0.3333, 0.2317], ["Ga", 0.3333, 0.6667, 0.2317], ["Ga", 0.3333, 0.1667, 0.2317], ["Ga", 0.5, 0.5, 0.2317], ["Ga", 0.6667, 0.8333, 0.2317], ["Ga", 0.5, 0.0, 0.2317], ["Ga", 0.6667, 0.3333, 0.2317], ["Ga", 0.8333, 0.6667, 0.2317], ["Ga", 0.8333, 0.1667, 0.2317], ["N", 0.1667, 0.6667, 0.246], ["N", 0.3333, 1.0, 0.246], ["N", 0.1667, 0.1667, 0.246], ["N", 0.3333, 0.5, 0.246], ["N", 0.5, 0.8333, 0.246], ["N", 0.5, 0.3333, 0.246], ["N", 0.6667, 0.6667, 0.246], ["N", 0.8333, 1.0, 0.246], ["N", 0.6667, 0.1667, 0.246], ["N", 0.8333, 0.5, 0.246], ["N", 0.0, 0.8333, 0.246], ["N", 1.0, 0.3333, 0.246], ["H", 0.3333, 1.0, 0.2688], ["H", 0.1667, 0.1667, 0.2688], ["H", 0.3333, 0.5, 0.2688], ["H", 0.5, 0.8333, 0.2688], ["H", 0.6667, 0.6667, 0.2688], ["H", 0.6667, 0.1667, 0.2688], ["H", 0.8333, 0.5, 0.2688], ["H", 0.0, 0.8333, 0.2688], ["H", 1.0, 0.3333, 0.2688], ["O", 0.5336, 0.5974, 0.7833], ["Zr", 0.142, 0.8496, 0.873], ["Zr", 0.1566, 0.6815, 0.6897], ["O", 0.2966, 0.2452, 0.9012], ["Zr", 0.215, 0.1589, 0.7572], ["O", 0.9844, 0.1112, 0.9072], ["O", 0.6691, 0.3348, 0.9558], ["O", 0.6314, 0.7837, 0.67], ["O", 0.0751, 0.6682, 0.7339], ["O", 0.3078, 0.139, 0.9593], ["N", 0.8439, 0.6945, 0.9577], ["O", 0.8887, 0.0698, 0.7241], ["O", 0.3212, 0.6911, 0.6678], ["O", 0.3226, 0.0418, 0.8667], ["N", 0.1275, 0.8163, 0.6667], ["Zr", 0.4699, 0.2511, 0.8711], ["O", 0.8092, 0.6359, 0.6662], ["N", 0.6566, 0.2192, 0.7195], ["Zr", 0.0235, 0.7131, 0.9366], ["O", 0.8849, 0.7452, 0.7756], ["O", 0.4034, 0.6485, 0.7228], ["N", 0.0546, 0.8927, 0.9105], ["N", 0.5451, 0.0067, 0.8249], ["Zr", 0.3478, 0.4224, 0.9246], ["Zr", 0.1263, 0.9776, 0.6872], ["N", 0.2046, 0.2963, 0.7247], ["N", 0.4801, 0.2235, 0.8251], ["Zr", 0.8965, 0.4915, 0.8731], ["Zr", 0.5897, 0.6272, 0.8704], ["Zr", 0.1585, 0.0919, 0.9307], ["O", 0.3886, 0.1862, 0.7246], ["O", 0.7285, 0.3699, 0.8495], ["Zr", 0.91, 0.775, 0.8221], ["O", 0.1649, 0.4234, 0.9033], ["O", 0.1217, 0.9035, 0.8288], ["Zr", 0.4993, 0.8298, 0.9357], ["O", 0.3572, 0.6747, 0.9589], ["Zr", 0.2636, 0.6281, 0.8797], ["O", 0.4403, 0.4261, 0.8469], ["Zr", 0.7738, 0.1514, 0.7466], ["O", 0.5038, 0.4916, 0.9576], ["Zr", 0.3786, 0.506, 0.7547], ["O", 0.2297, 0.4938, 0.7853], ["O", 0.9859, 0.0058, 0.9602], ["Zr", 0.4879, 0.1206, 0.6895], ["Zr", 0.9086, 0.101, 0.8114], ["O", 0.0239, 0.5197, 0.9597], ["Zr", 0.3472, 0.3281, 0.6915], ["O", 0.7428, 0.765, 0.7236], ["Zr", 0.347, 0.0111, 0.8202], ["O", 0.1782, 0.8262, 0.9624], ["O", 0.0036, 0.5105, 0.6679], ["Zr", 0.6875, 0.2303, 0.8137], ["O", 0.6932, 0.9902, 0.9115], ["O", 0.4899, 0.4941, 0.6658], ["O", 0.4274, 0.6098, 0.9011], ["O", 0.5333, 0.009, 0.9572], ["Zr", 0.6855, 0.1817, 0.9307], ["O", 0.2828, 0.0334, 0.7782], ["O", 0.1203, 0.6755, 0.8991], ["O", 0.7699, 0.4978, 0.722], ["Zr", 0.0149, 0.2296, 0.6966], ["Zr", 0.9952, 0.2489, 0.8746], ["O", 1.0, 0.0344, 0.668], ["Zr", 0.6655, 0.6196, 0.693], ["O", 0.5957, 0.8015, 0.8577], ["O", 0.3087, 0.5703, 0.8399], ["O", 0.5182, 0.98, 0.6665], ["O", 0.183, 0.3302, 0.6663], ["Zr", 0.2246, 0.8681, 0.7498], ["N", 0.8469, 0.23, 0.7892], ["Zr", 0.1989, 0.6378, 0.8099], ["O", 0.8593, 0.22, 0.6673], ["Zr", 0.8383, 0.906, 0.9269], ["O", 0.7016, 0.6186, 0.8343], ["N", 0.3154, 0.1439, 0.6692], ["N", 0.6276, 0.2949, 0.6661], ["O", 0.4178, 0.84, 0.8956], ["Zr", 0.6885, 0.527, 0.9351], ["Zr", 0.8813, 0.9105, 0.7496], ["O", 0.3291, 0.8854, 0.7125], ["O", 0.8472, 0.5323, 0.9132], ["O", 0.8471, 0.199, 0.9595], ["Zr", 0.0277, 0.3598, 0.9406], ["O", 0.0102, 0.6061, 0.798], ["Zr", 0.5833, 0.3262, 0.7432], ["O", 0.6739, 0.8401, 0.9579], ["Zr", 0.8073, 0.3699, 0.69], ["O", 0.2499, 0.7652, 0.8471], ["N", 0.0897, 0.9503, 0.7323], ["O", 0.9471, 0.6858, 0.8587], ["Zr", 0.8915, 0.5757, 0.7622], ["O", 0.5919, 0.943, 0.7335], ["O", 0.8076, 0.1356, 0.8517], ["O", 0.8673, 0.9166, 0.8309], ["Zr", 0.5647, 0.4515, 0.8076], ["O", 0.7502, 0.9544, 0.7774], ["N", 0.3238, 0.8095, 0.7838], ["Zr", 0.5979, 0.9721, 0.8681], ["O", 0.9329, 0.3274, 0.7213], ["O", 0.5126, 0.4591, 0.7232], ["Zr", 0.5418, 0.9193, 0.7823], ["O", 0.5793, 0.1642, 0.8932], ["O", 0.5525, 0.4447, 0.8987], ["Zr", 0.504, 0.8209, 0.6981], ["O", 0.031, 0.0824, 0.7785], ["N", 0.7021, 0.4143, 0.7818], ["O", 0.8769, 0.3091, 0.9052], ["N", 0.1841, 0.3253, 0.956], ["O", 0.5806, 0.1137, 0.7724], ["N", 0.3592, 0.3294, 0.7834], ["Zr", 0.2656, 0.3839, 0.82], ["O", 0.0497, 0.4648, 0.8571], ["O", 0.7253, 0.7186, 0.905], ["N", 0.0885, 0.232, 0.837]]}, "definitions": "The barrier for holes is the channel's valence edge less the insulator's, and that for electrons is the insulator's conduction edge less the channel's. By our own rule, the glass's valence edge passes over one filled level for every 20 anions, which in oxides usually puts it 0.2 to 0.7 eV under the highest, and with nitrogen can put it further. Its conduction edge passes over up to as many empty levels that are spread over fewer than ten atoms.", "run_times": ["r²SCAN and HSE06 on the channel's crystal (4 atoms): 11 s on 16 vCPUs (Intel Xeon).", "melt, quench and vibrations of the glass with PET-MAD, 6 runs (101 atoms): 2,112 to 2,162 s each on 4 vCPUs (AMD EPYC).", "r²SCAN relaxation of the glass in the DFT code, 6 runs (101 atoms): 88 to 740 s each on 16 vCPUs (AMD EPYC).", "levels of the glass in the DFT code, once with HSE06 and twice with dielectric-dependent PBE0, 6 runs (101 atoms): 194 to 850 s each on 16 vCPUs (AMD EPYC, Intel Xeon).", "melt and quench of the insulator on the channel with PET-MAD, 10 runs (283 atoms): 1,457 to 4,417 s each on 16 vCPUs (AMD EPYC).", "r²SCAN relaxation of the stack in the DFT code, 10 runs (373 atoms): 389 to 956 s each on 16 vCPUs (AMD EPYC, Intel Xeon)."]}